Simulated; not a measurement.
{"material": "amorphous Mg₀.₆Ga₀.₄O₁.₂ on GaSb", "family": "amorphous insulators on silicon, germanium and other cubic channels", "design": {"channel": "GaSb", "host": "Mg", "guest": "Ga", "share": 0.4, "nitrogen": 0}, "what": "one cell of amorphous Mg₀.₆Ga₀.₄O₁.₂", "formula": "Ga24Mg36O72", "method": "Quenched from the melt with the learned potential PET-MAD, which also gave the vibrations, and relaxed with its cell in r²SCAN (our DFT code). The gap with vibrations is from one snapshot, so its difference from the gap at rest is noisy. A gap is at Γ. It passes over one filled level for every 20 anions, and up to as many empty ones that are spread over fewer than ten atoms. The optical permittivity is from r²SCAN in VASP.", "check_against_measurements": {"summary": "This method failed its check, against internal photoemission from one group on 12 channels and photoemission from seven groups on silicon. Between channels, a change in the insulator's conduction edge over the channel's valence edge was 0.68 eV off (root mean square), where 0.5 was allowed and predicting no change gives 0.70. A change of insulator was 0.69 eV off for electrons, against 0.64, and 0.87 for holes, against 0.92. Without silica, both were about twice as far off as predicting no change. Against internal photoemission, the conduction edges of insulators other than silica lay 0.5 eV too low on silicon, on average, and 0.5 eV too high on germanium. Barriers for holes were 0.7 eV too high on average, and Al₂O₃'s and HfO₂'s on silicon 0.9 to 2.3 eV too high. Nine of the alloy channels weren't compared, SiGe among them. The channel's gap, which the barrier for electrons subtracts, is unchecked, as are the density, the permittivity and the bonds.", "properties": {}}, "caveats": ["By our own rule, a cell is partly crystallised if its cations' strongest Bragg peak is over half a perfect crystal's. Glassy ones have 0.15 to 0.4 of it, and some lie between.", "The hybrid's gaps of these glasses can miss those of real films by about 2 eV either way. Silica's is 9.9 eV against a measured 8.9 (Afanas'ev and Stesmans, 2000)."], "quench_ps": 13.8, "partly_crystallised": false, "density_g_cm3": 4.01, "optical_permittivity_zz": 3.15, "gap_ev": {"r2scan": 3.005, "hse06": 4.046, "dielectric_dependent_pbe0": 5.431, "dielectric_dependent_pbe0_with_vibrations": 5.242}, "cations": {"Ga": {"anions_around": 4.5, "median_bond_angstrom": 1.889}, "Mg": {"anions_around": 4.944, "median_bond_angstrom": 2.048}}, "largest_force_left_ev_angstrom": 0.027, "structure_from_learned_potential": {"lattice_angstrom": [[11.662, 0.0, 0.0], [0.0, 11.662, 0.0], [0.0, 0.0, 11.662]], "sites_fractional": [["O", 0.4059, 0.5173, 0.8538], ["O", 0.3372, 0.7803, 0.8111], ["O", 0.3446, 0.959, 0.6351], ["Ga", 0.1257, 0.5578, 0.2871], ["Ga", 0.053, 0.6305, 0.56], ["Mg", 0.9547, 0.0696, 0.1895], ["O", 0.2563, 0.6459, 0.3276], ["O", 0.9606, 0.0936, 0.3773], ["Ga", 0.5161, 0.8455, 0.1669], ["O", 0.6685, 0.4706, 0.9034], ["Ga", 0.3315, 0.4569, 0.205], ["Mg", 0.4303, 0.2446, 0.6306], ["O", 0.5588, 0.3061, 0.5047], ["Ga", 0.1883, 0.2438, 0.1176], ["Mg", 0.7557, 0.3528, 0.9791], ["O", 0.5371, 0.3203, 0.7577], ["Mg", 0.2931, 0.5851, 0.5066], ["Mg", 0.1982, 0.7948, 0.4162], ["O", 0.0551, 0.5414, 0.4254], ["Ga", 0.5656, 0.2301, 0.888], ["Mg", 0.6739, 0.1618, 0.1964], ["Mg", 0.7783, 0.5812, 0.6226], ["O", 0.2711, 0.1983, 0.6724], ["Mg", 0.3678, 0.4658, 0.9993], ["O", 0.9192, 0.7383, 0.981], ["O", 0.3743, 0.8448, 0.2331], ["Ga", 0.4701, 0.7695, 0.8928], ["O", 0.5731, 0.7189, 0.2638], ["O", 0.0322, 0.838, 0.7724], ["O", 0.1824, 0.7165, 0.5628], ["O", 0.0396, 0.8359, 0.3811], ["O", 0.8336, 0.6432, 0.3046], ["O", 0.8776, 0.2684, 0.898], ["O", 0.5078, 0.1698, 0.2196], ["O", 0.6302, 0.948, 0.1576], ["Mg", 0.5378, 0.6461, 0.5851], ["O", 0.7252, 0.6719, 0.0718], ["Mg", 0.8698, 0.5971, 0.1352], ["Mg", 0.6251, 0.0146, 0.9513], ["Mg", 0.6588, 0.9686, 0.3345], ["Mg", 0.3937, 0.0266, 0.7953], ["O", 0.3783, 0.6383, 0.6398], ["Ga", 0.8364, 0.3246, 0.1995], ["Mg", 0.0181, 0.8491, 0.0654], ["O", 0.4642, 0.7444, 0.05], ["O", 0.1994, 0.4094, 0.2819], ["O", 0.8308, 0.1747, 0.1373], ["O", 0.1058, 0.0441, 0.6092], ["O", 0.7766, 0.2126, 0.609], ["Ga", 0.2582, 0.0763, 0.5569], ["O", 0.3204, 0.4099, 0.529], ["Mg", 0.5413, 0.3409, 0.1838], ["Mg", 0.8955, 0.2261, 0.7306], ["O", 0.5091, 0.0987, 0.6681], ["Mg", 0.1379, 0.1371, 0.7624], ["Mg", 0.7804, 0.8348, 0.0697], ["O", 0.1001, 0.5094, 0.6607], ["O", 0.4776, 0.4901, 0.1353], ["Mg", 0.7989, 0.8223, 0.5569], ["O", 0.9164, 0.9484, 0.5537], ["O", 0.6904, 0.9725, 0.59], ["Ga", 0.9066, 0.7618, 0.8262], ["O", 0.8426, 0.4375, 0.0958], ["O", 0.2596, 0.0963, 0.1101], ["Ga", 0.5258, 0.9686, 0.573], ["O", 0.9551, 0.0794, 0.7881], ["O", 0.705, 0.1261, 0.3711], ["O", 0.1705, 0.796, 0.0329], ["Mg", 0.4119, 0.1609, 0.0855], ["Ga", 0.4723, 0.4263, 0.4536], ["O", 0.6008, 0.6952, 0.8399], ["O", 0.3649, 0.8062, 0.4614], ["Ga", 0.9902, 0.9641, 0.6922], ["Mg", 0.3609, 0.953, 0.364], ["O", 0.7879, 0.808, 0.7301], ["Mg", 0.516, 0.1677, 0.388], ["O", 0.3525, 0.1733, 0.4547], ["Mg", 0.2926, 0.6134, 0.7775], ["O", 0.0538, 0.2886, 0.7436], ["Mg", 0.2947, 0.737, 0.1225], ["O", 0.0665, 0.2132, 0.209], ["Ga", 0.0258, 0.2424, 0.3591], ["Ga", 0.5498, 0.4834, 0.8032], ["Ga", 0.696, 0.7037, 0.3656], ["O", 0.6912, 0.1392, 0.8525], ["O", 0.0176, 0.0167, 0.0366], ["O", 0.6081, 0.2764, 0.0346], ["O", 0.1468, 0.6482, 0.8518], ["Mg", 0.8091, 0.0733, 0.4969], ["O", 0.2074, 0.9815, 0.4239], ["O", 0.9022, 0.8813, 0.1829], ["O", 0.5127, 0.9938, 0.4159], ["Ga", 0.6369, 0.8305, 0.7546], ["Mg", 0.1799, 0.8229, 0.8627], ["O", 0.9043, 0.3436, 0.3443], ["Ga", 0.1627, 0.0539, 0.993], ["Mg", 0.7425, 0.3004, 0.4221], ["O", 0.6875, 0.3325, 0.2633], ["O", 0.7689, 0.851, 0.3803], ["Mg", 0.6696, 0.3612, 0.6268], ["Mg", 0.6744, 0.1052, 0.6931], ["O", 0.036, 0.6143, 0.1726], ["Mg", 0.8683, 0.0871, 0.9383], ["O", 0.7806, 0.4405, 0.5222], ["O", 0.2674, 0.5661, 0.0951], ["O", 0.1309, 0.272, 0.4692], ["O", 0.5354, 0.9132, 0.8517], ["O", 0.7749, 0.9485, 0.9558], ["O", 0.5259, 0.8182, 0.6366], ["O", 0.8814, 0.6011, 0.7896], ["O", 0.4634, 0.1155, 0.9323], ["Ga", 0.0352, 0.5473, 0.8005], ["Ga", 0.3519, 0.7974, 0.6243], ["Ga", 0.026, 0.3175, 0.9019], ["O", 0.2185, 0.0062, 0.8552], ["Mg", 0.116, 0.6121, 0.02], ["O", 0.9045, 0.6701, 0.5514], ["O", 0.4127, 0.3649, 0.3187], ["Mg", 0.7414, 0.6167, 0.9113], ["O", 0.0532, 0.4658, 0.9353], ["O", 0.6175, 0.5201, 0.6667], ["O", 0.324, 0.326, 0.0934], ["O", 0.4734, 0.5778, 0.4393], ["O", 0.1347, 0.2212, 0.9647], ["Ga", 0.2732, 0.3101, 0.4057], ["Ga", 0.0479, 0.983, 0.4564], ["O", 0.6842, 0.6894, 0.5181], ["Mg", 0.1602, 0.3457, 0.6248], ["Ga", 0.9071, 0.7953, 0.3133], ["Mg", 0.5777, 0.6183, 0.1162], ["Mg", 0.8898, 0.5118, 0.4172], ["Mg", 0.4204, 0.7051, 0.3442]]}, "structure_after_r2scan": {"lattice_angstrom": [[11.568, 0.104, -0.206], [0.104, 11.566, 0.068], [-0.206, 0.068, 11.457]], "sites_fractional": [["O", 0.3819, 0.5066, 0.8539], ["O", 0.3228, 0.7755, 0.7971], ["O", 0.3517, 0.9643, 0.6349], ["Ga", 0.1237, 0.5638, 0.2935], ["Ga", 0.0711, 0.6502, 0.5626], ["Mg", 0.9583, 0.0576, 0.1879], ["O", 0.2521, 0.6448, 0.3495], ["O", 0.9622, 0.0854, 0.3796], ["Ga", 0.5054, 0.8397, 0.1596], ["O", 0.6491, 0.5026, 0.9322], ["Ga", 0.3296, 0.4574, 0.1907], ["Mg", 0.434, 0.2523, 0.6302], ["O", 0.5724, 0.3038, 0.5013], ["Ga", 0.1842, 0.2186, 0.1055], ["Mg", 0.7537, 0.3779, 0.978], ["O", 0.5439, 0.3286, 0.7626], ["Mg", 0.3014, 0.5629, 0.5057], ["Mg", 0.2029, 0.8005, 0.4162], ["O", 0.0446, 0.5589, 0.4334], ["Ga", 0.5718, 0.2338, 0.8921], ["Mg", 0.6773, 0.166, 0.1942], ["Mg", 0.7877, 0.5775, 0.6404], ["O", 0.2755, 0.1983, 0.6849], ["Mg", 0.2762, 0.4485, 0.9666], ["O", 0.92, 0.6955, 0.9645], ["O", 0.3618, 0.8446, 0.2242], ["Ga", 0.4558, 0.7785, 0.8828], ["O", 0.5728, 0.7584, 0.2881], ["O", 0.0028, 0.8614, 0.8116], ["O", 0.1821, 0.7581, 0.584], ["O", 0.0368, 0.8252, 0.3972], ["O", 0.8327, 0.6411, 0.3092], ["O", 0.8708, 0.2923, 0.8906], ["O", 0.5118, 0.171, 0.2152], ["O", 0.6165, 0.9489, 0.1406], ["Mg", 0.5442, 0.645, 0.5846], ["O", 0.7115, 0.6881, 0.0755], ["Mg", 0.8632, 0.6072, 0.1305], ["Mg", 0.6296, 0.0103, 0.9539], ["Mg", 0.6498, 0.9579, 0.3291], ["Mg", 0.3935, 0.0395, 0.7934], ["O", 0.382, 0.6323, 0.6321], ["Ga", 0.8405, 0.3229, 0.1997], ["Mg", 0.9535, 0.8693, 0.9932], ["O", 0.4511, 0.7438, 0.0409], ["O", 0.2041, 0.4195, 0.2873], ["O", 0.8353, 0.173, 0.1343], ["O", 0.108, 0.042, 0.6177], ["O", 0.7814, 0.2039, 0.6018], ["Ga", 0.2562, 0.0798, 0.5588], ["O", 0.3401, 0.394, 0.5302], ["Mg", 0.5434, 0.3477, 0.1807], ["Mg", 0.9014, 0.2519, 0.7182], ["O", 0.518, 0.1056, 0.6657], ["Mg", 0.1463, 0.144, 0.7922], ["Mg", 0.7516, 0.8489, 0.0946], ["O", 0.1576, 0.5187, 0.6467], ["O", 0.4764, 0.5031, 0.1532], ["Mg", 0.8055, 0.8185, 0.5742], ["O", 0.9138, 0.9498, 0.5685], ["O", 0.6909, 0.945, 0.6365], ["Ga", 0.9413, 0.7086, 0.7945], ["O", 0.8576, 0.4406, 0.0984], ["O", 0.266, 0.0771, 0.1113], ["Ga", 0.5171, 0.9673, 0.5797], ["O", 0.963, 0.109, 0.7914], ["O", 0.7042, 0.1172, 0.3674], ["O", 0.1646, 0.8232, 0.0172], ["Mg", 0.4101, 0.1574, 0.083], ["Ga", 0.4843, 0.4228, 0.4407], ["O", 0.5733, 0.6873, 0.8372], ["O", 0.3666, 0.8143, 0.4567], ["Ga", 0.9876, 0.9811, 0.7081], ["Mg", 0.3583, 0.9601, 0.3589], ["O", 0.7751, 0.7437, 0.758], ["Mg", 0.5204, 0.1657, 0.3871], ["O", 0.3548, 0.1662, 0.4533], ["Mg", 0.2773, 0.6112, 0.7568], ["O", 0.0534, 0.3311, 0.7405], ["Mg", 0.2864, 0.7382, 0.1061], ["O", 0.0729, 0.2032, 0.2102], ["Ga", 0.0331, 0.2298, 0.3606], ["Ga", 0.5364, 0.501, 0.8101], ["Ga", 0.701, 0.7089, 0.3718], ["O", 0.6982, 0.1372, 0.861], ["O", 0.0189, 0.0232, 0.0325], ["O", 0.6205, 0.286, 0.0366], ["O", 0.1137, 0.6554, 0.826], ["Mg", 0.8199, 0.0699, 0.4854], ["O", 0.2022, 0.9862, 0.422], ["O", 0.9005, 0.8768, 0.1745], ["O", 0.5155, 0.994, 0.4201], ["Ga", 0.6371, 0.8279, 0.7493], ["Mg", 0.1713, 0.8275, 0.8401], ["O", 0.9113, 0.3353, 0.3491], ["Ga", 0.1732, 0.9888, 0.0124], ["Mg", 0.7443, 0.295, 0.4311], ["O", 0.6939, 0.3344, 0.2659], ["O", 0.7793, 0.8556, 0.3865], ["Mg", 0.6684, 0.3653, 0.634], ["Mg", 0.6842, 0.1015, 0.6982], ["O", 0.03, 0.6262, 0.1797], ["Mg", 0.8639, 0.1074, 0.9421], ["O", 0.7919, 0.4372, 0.5337], ["O", 0.2498, 0.5719, 0.0884], ["O", 0.1408, 0.2673, 0.4709], ["O", 0.5359, 0.9138, 0.8504], ["O", 0.7908, 0.9456, 0.9649], ["O", 0.5202, 0.8115, 0.6326], ["O", 0.9004, 0.5409, 0.7785], ["O", 0.4681, 0.121, 0.9315], ["Ga", 0.0553, 0.5027, 0.7736], ["Ga", 0.3479, 0.7956, 0.6198], ["Ga", 0.0207, 0.3259, 0.9136], ["O", 0.2257, 0.0009, 0.86], ["Mg", 0.0827, 0.6224, 0.0126], ["O", 0.9337, 0.6951, 0.6175], ["O", 0.415, 0.3546, 0.3127], ["Mg", 0.742, 0.6496, 0.906], ["O", 0.1013, 0.4598, 0.9331], ["O", 0.6229, 0.5213, 0.6782], ["O", 0.3101, 0.3211, 0.0875], ["O", 0.4845, 0.575, 0.4344], ["O", 0.1336, 0.2213, 0.9511], ["Ga", 0.2799, 0.3061, 0.3981], ["Ga", 0.0483, 0.9731, 0.47], ["O", 0.7005, 0.6854, 0.5264], ["Mg", 0.1821, 0.3423, 0.6228], ["Ga", 0.9124, 0.7905, 0.3072], ["Mg", 0.5678, 0.5985, 0.055], ["Mg", 0.89, 0.4972, 0.413], ["Mg", 0.4192, 0.7067, 0.3438]]}, "run_times": ["r²SCAN and HSE06 on the channel's crystal in our DFT code (8 atoms): 64 s on 16 vCPUs (AMD EPYC).", "melt, quench and vibrations of the glass with PET-MAD, 6 runs (132 atoms): 2,598 to 3,046 s each on 4 vCPUs (AMD EPYC).", "r²SCAN relaxation of the glass in our DFT code, 6 runs (132 atoms): 172 to 951 s each on 16 vCPUs (AMD EPYC, Intel Xeon).", "levels of the glass in our DFT code, once with HSE06 and twice with dielectric-dependent PBE0, 6 runs (132 atoms): 370 to 1,791 s each on 16 vCPUs (AMD EPYC, Intel Xeon).", "melt and quench of the insulator on the channel with PET-MAD, 10 runs (298 atoms): 902 to 1,756 s each on 16 vCPUs (AMD EPYC, Intel Xeon).", "r²SCAN relaxation of the stack in our DFT code, 10 runs (298 atoms): 430 to 1,107 s each on 16 vCPUs (AMD EPYC, Intel Xeon)."]}